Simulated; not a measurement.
{"formula": "K2TlCrI6", "space_group": "R-3", "property": "effective masses", "method": {"name": "r²SCAN+U+rVV10 without spin–orbit coupling or phonons, as the bare bands' conductivity masses, averaged over each edge's carriers at 300 K", "program": "The DFT code and BoltzTraP2 26.3.1"}, "notes": ["A carrier's mass is the harmonic mean over directions.", "The distance to the next band is the least at one k-point, among the states within 0.1 eV of the edge.", "The masses are averaged over magnetic domains.", "Spin–orbit coupling on its heavy atoms can change the masses markedly.", "The moments are held in their order, which a real crystal may have lost at 300 K. Another order, even of nearly the same energy, can halve or double a heavy mass.", "These masses can depend strongly on the U, and with the same U two codes differed by a quarter in one of our tests. Real carriers in such a crystal may hop as small polarons, which are left out.", "The remaining notes are on the crystal's structure and ground state.", "In our tests on five chlorides and bromides, the gap in r²SCAN with a U was up to 1.5 eV too narrow.", "With spin–orbit coupling a gap in r²SCAN+U+rVV10 is usually too narrow, so it needn't be nearer the real one than the gap without.", "r²SCAN+U+rVV10 can choose the wrong magnetic order, or give one to a crystal that really has none."], "caution": "Some of these results are doubtful; see the notes after them.", "values": {"electron_mass_mₑ": 3.4, "electron_masses_by_direction_mₑ": {"in the ab plane": 2.4, "along c": 27}, "electron_density_of_states_mass_mₑ": 5.2, "effective_density_of_conduction_states_at_300_K_per_cm3": 2.9e+20, "distance_to_the_next_conduction_band_of_its_spin_eV": 0.01, "hole_mass_mₑ": 2.1, "hole_masses_by_direction_mₑ": {"in the ab plane": 2.1, "along c": 2.0}, "hole_density_of_states_mass_mₑ": 2.9, "effective_density_of_valence_states_at_300_K_per_cm3": 1.2e+20, "distance_to_the_next_valence_band_of_its_spin_eV": 0.0}, "structure": {"cell": {"a": 8.563, "c": 19.184}, "sites": [["K", "6c", 0, 0, 0.2654], ["Tl", "3a", 0, 0, 0], ["Cr", "3b", 0, 0, 0.5], ["I", "18f", 0.0469, 0.4297, 0.2489]], "relaxed_in": "r²SCAN+U+rVV10 (U = 1 eV on Cr)", "starting_structure": "a calculated one from the Alexandria database"}, "ground_state": {"method": "r²SCAN+U+rVV10", "program": "dft", "energy_above_hull_meV_per_atom": 59, "magnetic_order": "antiferromagnetic"}, "notes_on_the_results": {"notes": ["The magnetic cell is twice as large as the crystal's primitive cell. That folds the bands, so the next band can be the same one, brought from another wavevector.", "The remaining notes are on the crystal's structure and ground state.", "The crystal's relaxation moved far from the starting structure.", "The crystal's relaxation began in space group R3 with 10 atoms in the primitive cell, and ended within 0.03 Å of the higher symmetry of space group R-3.", "The ground state's band edges weren't searched for again with spin–orbit coupling, so its gap with that may be too wide."], "on_the_method": {"known_error": "We have no test on magnets or on bands as narrow as its electrons', whose masses depend strongly on the functional and the U, and whose real carriers often hop as small polarons."}}, "run_times": {"this_property": ["r²SCAN+U+rVV10 single point with band energies, 7 runs (20 atoms, 64 k-points, spin-polarised): from 48 s (bands at 1 k-point) to 8.3 min (bands at 320 k-points) on 16 vCPUs (Intel Xeon), summing to 26 min.", "BoltzTraP2, band interpolation and Boltzmann transport (20 atoms, 14 bands, 590 irreducible k-points): 29 s on 4 vCPUs (Intel Xeon).", "Together these used 6.8 vCPU-hours."]}}